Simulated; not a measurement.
{"formula": "Sc4Bi3", "space_group": "I-43d", "property": "relaxed structure and formation energy", "method": {"name": "r²SCAN+rVV10", "program": "dft", "known_error": "On compounds with a large volume per atom in our tests, it missed measured formation enthalpies by 0.06 eV per atom and volumes by 1.7% on average."}, "notes": ["A learned potential took the relaxation's first steps, and DFT finished it. No distortion of lower symmetry was looked for, except any that an order of spins or orbitals brings, so the crystal may be unstable against one.", "The hull is built from a list of measured and predicted phases of these elements, in the same method. Most of those were relaxed by a learned potential and then loosely by DFT, which in a few left the potential's cell as it was.", "In our tests the cohesive energies of 22 transition metals missed by 0.4 eV per atom on average, and a compound carries its elements' errors in proportion.", "Without spin–orbit coupling, which lowers free atoms of Tl, Pb, Bi and Po, the cohesive energy is too high.", "The states at the Fermi level are averaged over about 0.1 eV.", "Our list of phases has no other structure of this formula, so none was compared.", "r²SCAN+rVV10 can give a metal moments that are too large, or that the real one lacks, and can choose the wrong order."], "values": {"formation_energy_eV_per_atom": -0.773, "energy_above_hull_meV_per_atom": 17, "cohesive_energy_eV_per_atom": 4.27, "band_gap_eV": 0.0, "states_at_fermi_level_per_eV_per_atom": 0.33, "unenhanced_sommerfeld_coefficient_mJ_per_K2_per_mol_of_atoms": 0.79, "density_g_per_cm3": 7.67, "volume_Å3_per_atom": 24.94, "magnetic_order": "ferromagnetic", "kind_of_order_is_decided_in_this_method": true, "net_moment_μB_per_formula_unit": 3.0, "formation_energy_with_spin_orbit_eV_per_atom": -0.746, "band_gap_with_spin_orbit_eV": 0.0, "states_at_fermi_level_with_spin_orbit_per_eV_per_atom": 0.33, "dimensions_of_bonding": 3, "is_polar": false, "nearest_neighbours_Å": {"Sc–Bi": 3.03}, "neighbours": {"Sc": "6 Bi (3 at 3.03 and 3 at 3.11 Å) and 3 Sc at 3.34 Å", "Bi": "8 Sc (4 at 3.03 and 4 at 3.11 Å)"}, "lowest_mixture_of_other_formulas": [{"formula": "Sc5Bi3", "space_group": "Pnma", "share_of_atoms": 0.571, "formation_energy_eV_per_atom": -0.734, "structure_is_from": "the Materials Project"}, {"formula": "ScBi", "space_group": "P6_3/mmc", "share_of_atoms": 0.429, "formation_energy_eV_per_atom": -0.864, "structure_is_from": "our own calculations"}], "energy_above_that_mixture_meV_per_atom": 17}, "structure": {"cell": {"a": 8.872}, "sites": [["Sc", "16c", 0.0793, 0.0793, 0.0793], ["Bi", "12a", 0.375, 0, 0.25]], "relaxed_in": "r²SCAN+rVV10", "before_relaxation": {"source": "a calculated one, made by putting other elements into a structure from the Materials Project or the Crystallography Open Database and relaxing it with the learned potential PET-OMat", "space_group": "I-43d", "cell": {"a": 8.931}, "sites": [["Sc", "16c", 0.0777, 0.0777, 0.0777], ["Bi", "12a", 0.375, 0, 0.25]]}}, "notes_on_the_results": {"notes": ["The values with spin–orbit coupling rest on a further run, with no atom moved and the spins started along c. All the others leave it out. In our tests on four compounds of Pb, formation energies lay 0.12 eV per atom below measured enthalpies on average without the coupling, and 0.03 below with it. The coupling's change in the states at the Fermi level is only rough, above all near a band's edge, since its tetrahedra aren't corrected for the bands' curvature.", "The formation energy is relative to hcp Sc (ferromagnetic in r²SCAN+rVV10, unlike the real metal; the moments lower it by about 40 meV per atom) and rhombohedral Bi.", "The relaxed crystal is itself among the listed phases, one from OQMD."]}, "run_times": {"relaxation_and_ground_state": ["The learned potential PET-MAD, first guess at the structure, which DFT may not use (14 atoms): 19 s on 4 vCPUs (Intel Xeon).", "r²SCAN+rVV10 single point, 5 runs (14 atoms): from 16 s (5×5×5 k-mesh, light settings) to 82 s (7×7×7 k-mesh, spin-polarised) on 4 vCPUs (Intel Xeon 6975P-C), summing to 3.6 min.", "r²SCAN+rVV10 single point, 2 runs (14 atoms, 5×5×5 k-mesh, spin-polarised, light settings): 6 to 19 s each on one H100 GPU.", "r²SCAN+rVV10 single point, 4 runs (spin-polarised, light settings): from 24 s (14 atoms, 6×6×6 k-mesh) to 11 min (28 atoms, 108 k-points) on 16 vCPUs, summing to 16 min.", "r²SCAN+rVV10 relaxation, 3 runs (spin-polarised): from 51 s (14 atoms, 5×5×5 k-mesh, 5 steps) to 13 min (28 atoms, 54 k-points, 6 steps) on 16 vCPUs (AMD EPYC), summing to 19 min.", "r²SCAN+rVV10 relaxation (28 atoms, 54 k-points, spin-polarised, 4 steps): 32 s on one H100 GPU.", "r²SCAN+rVV10 single point with band energies (14 atoms, 7×7×7 k-mesh, bands at 47 k-points, spin-polarised): 49 s on 16 vCPUs (AMD EPYC).", "r²SCAN+rVV10 single point with band energies, 2 runs (14 atoms, 7×7×7 k-mesh, spin-polarised): 6 s (bands at 14 k-points) and 7 s (bands at 47 k-points) on one H100 GPU.", "r²SCAN+rVV10 single point with band energies (14 atoms, 7×7×7 k-mesh, bands at 19 k-points, spin-polarised): 4.9 min on 4 vCPUs (Intel Xeon Platinum 8259CL).", "r²SCAN+rVV10 single point with density of states (14 atoms, 4×4×4 k-mesh, 8×8×8 k-mesh for the density of states, spin-polarised): 26 s on 16 vCPUs (AMD EPYC).", "r²SCAN+rVV10+SOC single point with density of states (14 atoms, 4×4×4 k-mesh, 8×8×8 k-mesh for the density of states): 21 s on one H100 GPU.", "Together these used 10 vCPU-hours and 91 s of an H100."]}}